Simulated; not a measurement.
{"material": "amorphous SiO₂", "defect": "Cu in place of Si", "method": "These results are calculated by density functional theory, in the hybrid HSE06 unless a key names another functional. The film is modelled by 6 periodic cells, with no surface, which were chosen from 12 for a low energy, a wide gap and few dangling bonds. First the learned potential PET-MAD-S 1.6 quenched them from the melt at about 80 K/ps, with springs to keep hot anions from pairing. r²SCAN then aged each by keeping whichever of over 100 local disturbances lowered it, and r²SCAN+rVV10 relaxed it to zero stress. Plain r²SCAN then relaxed its atoms once more. Each site is a random Si atom of a cell. The film only relaxes about the defect, and isn't melted or annealed with it, so an impurity that was there during growth may be bonded otherwise. Our plane-wave PAW DFT code relaxed each charge at fixed volume and spin, first in r²SCAN (500 eV) from distorted starts and from the neighbouring charges' structures, and then in HSE06 (450 eV) from the best of those, at the k-point (¼, ¼, ¼), with Γ too for the band edges. Spin–orbit coupling and zero-point motion are left out. Charged cells have Kumagai and Oba's correction, and vertical levels that of Gake et al., both in our own code, with the film's dielectric constants from perturbation theory in r²SCAN, at Γ in one to three of its cells. A carrier that is trapped away from the defect gets a point charge of its own, even in a neutral cell. Where such a neutral has one pair and no spin, the defect's point charge is shifted by the dipole of the ions' moves. With a distant carrier the correction is rough, and can be off by more than the error stated below.", "known_error": "In our tests, mostly on vacancies, H and main-group guests in oxides and nitrides, a site's thermodynamic level in HSE06 moved by 0.05 eV in VASP at the same structures (root mean square), by 0.2 in a cell four times as large, and by 0.2 with 60% more starts, which moved a mean of six sites by 0.1. Most hardly moved, and a few by 1 eV or more. Those starts moved HSE06's vertical levels by 0.4 eV, and formation energies in both HSE06 and r²SCAN by 0.2, apart from two sites in Si₃N₄. Where we compared them, HSE06's gaps of such cells lay from about 1.5 eV under measured ones (SiO₂ and AlN) to about 1 over (Nb₂O₅), so whether a level near an edge is in a real film's gap isn't settled.", "check_against_measurements": "In HSE06, eleven vertical levels in amorphous oxides were 0.9 eV from measured absorption, photoemission and detrapping energies (root mean square), which misses our bar of 0.6, though an absorption also has the attraction that these leave out. The error in a change was 1.2 eV, against 2.1 for predicting none. HSE06's thermodynamic levels in two silicate glasses failed against redox potentials in melts: under 80% of pairs were in order, and changes were worse than predicting none. A melt compensates each charge and these cells don't, and the errors follow the defect's charge, by about 1 eV for each unit.", "warnings": ["Some of these results are doubtful; see the notes after them."], "definitions": "A level is the Fermi level at which two relaxed charges are equal in energy, whatever barrier lies between them. A vertical level keeps the atoms of its first charge, and has no attraction between electron and hole. Each method's edges are its own highest filled and lowest empty levels of the same cell with nothing added. They can be tail states, and they and the film's own traps can lie on the miscoordinated atoms that a fast quench leaves. U is the level at which a charge gains an electron less that at which it loses one. It is given only at sites where every carrier is on or beside the defect, and the spin on the Cu changes in both steps with no bond between anions made or broken, so its mean needn't be the difference of the mean levels. A carrier counts as spread if under about half of it lies in a sphere of 15 atoms' volume. So small a cell can't hold a shallow, hydrogen-like state. A state with no unpaired electron is spin-restricted. Some vertical levels' final states were also tried with two unpaired electrons, of parallel or opposed spins, and the lowest that is on or beside the defect counts. Each method has its own state of each charge, which is the lowest that it found before any correction, except that one with a spread carrier has to be 0.7 eV lower to count, and one with a carrier trapped elsewhere 0.5 eV. Charges that weren't tried can be lower, as the film itself can trap further carriers. A bond is any contact within 0.45 Å of the covalent radii's sum that no third atom bridges at over 80°. But two cations, or two anions, that have two N or O neighbours in common count as bonded only if they share a filled orbital near the gap. Formation energies have the Fermi level at the method's own valence edge, and exchange atoms with fcc Cu and Si. They leave out what the glass itself gained, where undoing the defect shows a gain. If the Cu held all the change, its formal valence would be the charge plus 4. An atom's spin or share is that in its Voronoi cell. Where a state lists contacts between the film's cations, two that have an N or O neighbour in common appear only if they share a filled orbital near the gap. A real bond can be missing from that list.", "charges_tried": ["0", "−1", "−2"], "charges_left_out_as_too_large_for_the_cell": ["−3"], "site": "6 of 6", "place_angstrom": [-0.22, 8.99, 2.05], "bonds_of_the_Si_that_was_there_in_r2scan": "O at 1.60, O at 1.62, O at 1.67, O at 1.67 Å", "the_host_cells_atoms_by_number_of_bonds_in_r2scan": {"O": {"2": 72}, "Si": {"4": 36}}, "structure_before_relaxing_made_from_the_r2scan_host": {"lattice_angstrom": [[11.895, -0.315, -0.535], [-0.315, 11.763, -0.245], [-0.535, -0.245, 11.568]], "positions_angstrom": {"O1": [7.01, 2.31, 7.44], "O2": [3.79, 7.68, 5.48], "O3": [6.27, 6.72, 5.61], "O4": [5.13, 6.77, 0.76], "O5": [3.93, 9.84, 2.13], "O6": [6.2, 2.15, 0.77], "O7": [4.77, 0.91, 2.58], "O8": [8.99, 0.63, 6.83], "O9": [10.83, 5.07, 5.82], "O10": [11.4, 1.51, 8.77], "O11": [4.18, 3.23, 3.4], "O12": [0.66, 2.2, 5.0], "O13": [10.05, 10.08, 6.47], "O14": [0.04, 6.63, 8.41], "O15": [2.13, 10.5, 0.28], "O16": [8.41, 5.44, 6.81], "O17": [2.08, 1.24, 6.97], "O18": [3.14, 10.77, 6.29], "O19": [2.69, 3.73, 0.5], "O20": [10.22, 3.77, 8.01], "O21": [8.09, 3.7, -0.16], "O22": [11.34, 9.87, 0.41], "O23": [8.19, 1.07, -0.55], "O24": [7.39, 6.51, 1.95], "O25": [7.14, 1.1, 5.07], "O26": [2.71, 5.65, 10.67], "O27": [1.07, 5.8, 0.58], "O28": [11.13, 7.71, 5.82], "O29": [10.66, 0.18, 4.89], "O30": [2.34, 1.82, 2.39], "O31": [4.39, 5.68, 4.0], "O32": [10.57, 6.44, 10.13], "O33": [2.72, 7.92, 7.86], "O34": [10.15, 0.17, 10.63], "O35": [3.76, 1.35, 0.21], "O36": [8.92, 3.07, 5.81], "O37": [5.31, 3.92, 5.64], "O38": [3.78, 5.61, 7.1], "O39": [8.96, 4.37, 2.26], "O40": [5.44, 11.28, 0.52], "O41": [9.53, -0.34, 1.28], "O42": [0.64, 4.11, 9.96], "O43": [2.88, 8.02, 0.55], "O44": [6.59, 4.36, 3.34], "O45": [10.07, 8.13, 8.19], "O46": [5.7, 10.63, 5.77], "O47": [10.46, 4.79, 0.2], "O48": [4.04, 7.93, 10.1], "O49": [5.84, 2.22, 9.77], "O50": [2.49, 10.02, 9.41], "O51": [0.55, 3.34, 7.46], "O52": [8.44, 6.0, 4.28], "O53": [2.68, 3.6, 5.96], "O54": [6.37, 9.0, 1.28], "O55": [4.45, 3.1, 7.88], "O56": [3.46, 1.0, 4.77], "O57": [0.42, 8.62, 10.13], "O58": [10.0, 2.28, 0.91], "O59": [5.52, 7.82, 3.32], "O60": [1.1, 1.72, 0.12], "O61": [11.25, 7.17, 1.14], "O62": [8.12, 10.59, 4.76], "O63": [6.15, 10.86, 3.13], "O64": [8.51, 7.96, 6.07], "O65": [1.36, 9.08, 2.39], "O66": [5.13, 0.51, 7.88], "O67": [4.7, 9.65, 8.07], "O68": [0.16, 11.23, 9.79], "O69": [-0.16, 0.5, 3.05], "O70": [0.94, 11.39, 4.85], "O71": [10.65, 9.41, 2.6], "O72": [1.41, 6.48, 6.14], "Si73": [6.69, 2.12, 11.11], "Si74": [2.58, 0.16, 5.86], "Si75": [11.22, 7.31, 8.96], "Si76": [2.59, 9.38, 1.37], "Si77": [11.45, 6.03, 0.0], "Si78": [4.05, 4.07, 6.67], "Si79": [5.48, 10.26, 1.8], "Si80": [9.93, 8.48, 6.62], "Si81": [5.12, 0.99, 1.01], "Si82": [1.14, 10.05, 10.3], "Si83": [6.65, 11.24, 4.6], "Si84": [9.39, 3.79, 0.82], "Si85": [8.01, 1.81, 6.27], "Si86": [10.57, 10.74, 1.59], "Si87": [7.88, 6.53, 5.71], "Si88": [9.61, 0.86, 0.18], "Si89": [4.62, 10.83, 6.95], "Si90": [1.51, 4.69, 11.2], "Si91": [9.32, 11.23, 5.64], "Si92": [5.01, 7.03, 4.63], "Si93": [6.11, 7.49, 1.82], "Si94": [2.91, 6.91, 6.63], "Si95": [7.85, 5.31, 2.94], "Si96": [2.47, 2.16, 0.8], "Si97": [-0.25, 3.35, 8.85], "Si98": [0.13, 0.71, 4.62], "Si99": [1.46, 2.62, 6.36], "Si100": [9.59, 4.33, 6.61], "Si101": [5.17, 4.27, 4.07], "Si102": [5.61, 2.02, 8.21], "Si103": [-0.3, 0.79, 10.53], "Si104": [3.52, 8.88, 8.88], "Si105": [3.64, 1.73, 3.36], "Si106": [3.45, 6.96, 11.27], "Si107": [-0.07, 6.61, 6.78], "Cu108": [-0.22, 8.99, 2.05]}}, "gap_in_hse06_ev": 7.48, "gap_in_r2scan_ev": 6.37, "levels": [{"charges": "0/−1", "above_valence_edge_in_hse06_ev": 2.61, "below_conduction_edge_in_hse06_ev": 4.88, "above_valence_edge_in_r2scan_ev": 1.63}, {"charges": "−1/−2", "above_valence_edge_in_hse06_ev": 5.08, "below_conduction_edge_in_hse06_ev": 2.4, "above_valence_edge_in_r2scan_ev": 4.69}], "vertical_levels": [{"from_charge": "0", "to_charge": "−1", "above_valence_edge_in_hse06_ev": 5.6, "below_conduction_edge_in_hse06_ev": 1.88}, {"from_charge": "−1", "to_charge": "0", "above_valence_edge_in_hse06_ev": 1.18, "below_conduction_edge_in_hse06_ev": 6.31}, {"from_charge": "−1", "to_charge": "−2", "above_valence_edge_in_hse06_ev": 6.54, "below_conduction_edge_in_hse06_ev": 0.94}, {"from_charge": "−2", "to_charge": "−1", "above_valence_edge_in_hse06_ev": 3.86, "below_conduction_edge_in_hse06_ev": 3.62}], "states_in_hse06": [{"charge": "0", "unpaired_electrons": 1, "carriers": "on or beside the defect", "lowest_of_the_charges_tried_at_fermi_levels": "below 2.61 eV", "formation_energy_in_r2scan_ev": 9.11, "bonds_of_the_added_Cu": "O at 1.75, O at 1.81, O at 2.12 Å", "new_bonds_between_anions": ["O22–O65 at 1.45 Å"], "atoms_with_most_spin": [{"atom": "Cu108", "spin": 0.77}, {"atom": "O22", "spin": 0.1, "from_the_added_atom_angstrom": 2.1, "bonds": "O at 1.45, Si at 1.76, Cu at 2.12 Å"}], "other_minima": [{"uncorrected_energy_over_this_in_hse06_ev": 0.44, "unpaired_electrons": 3}, {"uncorrected_energy_over_this_in_hse06_ev": 0.44, "unpaired_electrons": 3, "carriers": "some trapped elsewhere in the film"}, {"uncorrected_energy_over_this_in_hse06_ev": 0.5, "unpaired_electrons": 1}, {"uncorrected_energy_over_this_in_hse06_ev": 0.61, "unpaired_electrons": 1}], "unpaired_electrons_tried_in_either_method": [1, 3], "starts": {"HSE06": 8, "r²SCAN": 24}, "largest_force_ev_per_angstrom": 0.053, "relaxed_positions_of_atoms_that_moved_over_0.15_angstrom": {"O4": [4.92, 6.89, 0.82], "O5": [3.84, 9.95, 2.03], "O8": [8.9, 0.54, 6.93], "O10": [11.54, 1.58, 8.58], "O12": [0.66, 2.26, 5.16], "O15": [2.1, 10.64, 0.04], "O17": [2.21, 1.33, 7.04], "O21": [8.17, 3.52, -0.34], "O22": [11.86, 9.65, 1.06], "O23": [8.23, 0.87, -0.45], "O24": [7.24, 6.5, 1.89], "O26": [2.59, 5.79, 10.69], "O29": [10.6, 0.28, 5.06], "O32": [10.65, 6.49, 10.28], "O34": [10.16, 0.37, 10.39], "O39": [8.91, 4.4, 2.04], "O41": [10.0, -0.52, 1.01], "O43": [2.64, 8.15, 0.62], "O47": [10.54, 4.51, -0.08], "O48": [3.87, 8.11, 10.21], "O49": [5.86, 1.97, 9.77], "O50": [2.42, 10.1, 9.18], "O51": [0.75, 3.56, 7.5], "O56": [3.31, 0.95, 4.69], "O57": [0.37, 8.68, 9.99], "O60": [1.18, 1.72, -0.03], "O61": [10.97, 6.59, 1.4], "O65": [1.21, 9.81, 2.33], "O68": [0.07, 11.26, 9.6], "O69": [-0.1, 0.56, 3.26], "O70": [0.83, 11.42, 5.12], "O71": [10.14, 9.68, 2.91], "Si73": [6.75, 1.94, 11.09], "Si76": [2.48, 9.63, 1.23], "Si77": [11.41, 5.87, 0.07], "Si82": [1.08, 10.12, 10.09], "Si84": [9.42, 3.68, 0.68], "Si86": [10.73, 10.73, 1.88], "Si88": [9.74, 0.79, 0.1], "Si98": [0.09, 0.78, 4.85], "Si99": [1.58, 2.71, 6.43], "Si103": [-0.26, 0.88, 10.35], "Si106": [3.25, 7.11, 11.34], "Cu108": [-1.16, 8.49, 2.63]}}, {"charge": "−1", "unpaired_electrons": 0, "carriers": "on or beside the defect", "lowest_of_the_charges_tried_at_fermi_levels": "above 2.61 eV and below 5.08 eV", "formation_energy_in_r2scan_ev": 10.75, "correction_included_in_hse06_ev": 0.42, "bonds_of_the_added_Cu": "O at 1.81, O at 1.81, O at 1.83, O at 1.84 Å", "other_minima": [{"uncorrected_energy_over_this_in_hse06_ev": 0.27, "unpaired_electrons": 2}, {"uncorrected_energy_over_this_in_hse06_ev": 0.47, "unpaired_electrons": 2, "carriers": "some trapped elsewhere in the film"}, {"uncorrected_energy_over_this_in_hse06_ev": 1.57, "unpaired_electrons": 0}], "unpaired_electrons_tried_in_either_method": [0, 2], "starts": {"HSE06": 6, "r²SCAN": 16}, "largest_force_ev_per_angstrom": 0.011, "relaxed_positions_of_atoms_that_moved_over_0.15_angstrom": {"O1": [6.86, 2.46, 7.35], "O5": [4.03, 9.89, 2.0], "O8": [8.71, 0.61, 7.13], "O9": [10.73, 5.16, 5.94], "O12": [0.39, 2.16, 5.21], "O13": [9.55, 9.94, 7.1], "O14": [0.01, 6.6, 8.56], "O16": [8.25, 5.3, 6.84], "O19": [2.87, 3.68, 0.44], "O22": [11.75, 10.47, 1.26], "O23": [8.3, 1.15, -0.72], "O27": [1.25, 5.7, 0.8], "O28": [10.97, 7.8, 6.14], "O29": [10.9, 0.01, 5.89], "O32": [10.83, 6.48, 10.5], "O35": [3.92, 1.31, 0.19], "O36": [9.01, 2.99, 5.93], "O38": [3.61, 5.61, 7.05], "O40": [5.66, 11.33, 0.57], "O43": [2.98, 8.16, 0.31], "O45": [9.82, 7.78, 8.48], "O47": [10.64, 4.72, 0.33], "O48": [4.17, 7.84, 9.94], "O51": [0.6, 3.43, 7.58], "O57": [0.3, 8.75, 10.02], "O60": [1.23, 1.75, 0.03], "O61": [11.39, 6.91, 1.64], "O62": [8.22, 10.66, 4.94], "O64": [8.34, 7.82, 6.24], "O65": [1.59, 8.93, 2.38], "O68": [0.27, 11.3, 9.7], "O69": [-1.12, 0.38, 3.86], "O71": [9.97, 9.19, 2.23], "O72": [1.26, 6.61, 6.2], "Si75": [11.2, 7.23, 9.16], "Si77": [11.64, 6.0, 0.37], "Si80": [9.67, 8.34, 6.98], "Si81": [5.28, 1.01, 1.02], "Si86": [10.28, 10.73, 1.87], "Si87": [7.75, 6.41, 5.75], "Si91": [9.19, 11.17, 6.14], "Si96": [2.6, 2.12, 0.73], "Si98": [-0.15, 0.62, 5.09], "Si107": [-0.18, 6.69, 6.94], "Cu108": [-0.21, 9.03, 2.26]}}, {"charge": "−2", "unpaired_electrons": 1, "carriers": "on or beside the defect", "lowest_of_the_charges_tried_at_fermi_levels": "above 5.08 eV", "formation_energy_in_r2scan_ev": 15.44, "correction_included_in_hse06_ev": 1.67, "bonds_of_the_added_Cu": "O at 1.91, O at 1.92, O at 1.98, O at 2.00 Å", "atoms_with_most_spin": [{"atom": "Cu108", "spin": 0.74}], "unpaired_electrons_tried_in_either_method": [1], "starts": {"HSE06": 1, "r²SCAN": 13}, "largest_force_ev_per_angstrom": 0.019, "relaxed_positions_of_atoms_that_moved_over_0.15_angstrom": {"O5": [4.08, 9.84, 2.03], "O8": [8.82, 0.61, 7.04], "O12": [0.51, 2.2, 5.07], "O13": [9.77, 10.0, 6.89], "O19": [2.84, 3.66, 0.42], "O22": [11.46, 10.28, 0.7], "O23": [8.18, 1.14, -0.72], "O27": [1.17, 5.66, 0.69], "O28": [11.05, 7.77, 6.05], "O29": [10.83, 0.11, 5.5], "O32": [10.72, 6.41, 10.4], "O40": [5.6, 11.32, 0.53], "O41": [9.34, -0.37, 1.15], "O45": [9.91, 7.9, 8.4], "O47": [10.59, 4.59, 0.14], "O61": [11.25, 6.74, 1.55], "O62": [8.16, 10.63, 4.9], "O64": [8.42, 7.87, 6.2], "O65": [1.62, 9.01, 2.56], "O69": [-0.77, 0.54, 3.42], "O71": [9.97, 9.41, 2.58], "Si75": [11.2, 7.24, 9.14], "Si77": [11.54, 5.92, 0.27], "Si80": [9.79, 8.4, 6.87], "Si86": [10.3, 10.68, 1.7], "Si91": [9.25, 11.2, 5.95], "Si98": [-0.06, 0.68, 4.81], "Si107": [-0.12, 6.66, 6.91], "Cu108": [-0.28, 8.93, 2.31]}}], "notes_on_the_results": {"warnings": ["HSE06 often shares a hole between two O in silica, as at five of our six sites of Al there, where spin resonance finds it on one."]}}